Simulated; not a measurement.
{"formula": "AlVCl6", "space_group": "C2/c", "property": "effective masses", "method": {"name": "r²SCAN+U+rVV10 without spin–orbit coupling or phonons, as the bare bands' conductivity masses, averaged over each edge's carriers at 300 K", "program": "The DFT code and BoltzTraP2 26.3.1"}, "notes": ["The layers lie in the ab plane.", "A carrier's mass is the harmonic mean over directions.", "The distance to the next band is the least at one k-point, among the states within 0.1 eV of the edge.", "The masses are averaged over magnetic domains.", "The moments are held in their order, which a real crystal may have lost at 300 K. Another order, even of nearly the same energy, can halve or double a heavy mass.", "Values are capped at 50 mₑ. A heavier mass is only rough, and the interpolation's noise can make it far too light.", "These masses can depend strongly on the U, and with the same U two codes differed by a quarter in one of our tests. Real carriers in such a crystal may hop as small polarons, which are left out.", "The remaining notes are on the crystal's structure and ground state.", "In our tests on five chlorides and bromides, the gap in r²SCAN with a U was up to 1.5 eV too narrow.", "r²SCAN+U+rVV10 can choose the wrong magnetic order, or give one to a crystal that really has none.", "With a U, an order of the d orbitals can distort a crystal far more than it really does."], "caution": "Some of these results are doubtful; see the notes after them.", "structure": {"cell": {"a": 6.025, "b": 10.375, "c": 11.569, "beta": 90.48}, "sites": [["Al", "4e", 0, 0.1664, 0.25], ["V", "4e", 0, 0.502, 0.25], ["Cl", "8f", 0.1396, 0.3292, 0.3669], ["Cl", "8f", 0.172, 0.0131, 0.3654], ["Cl", "8f", 0.1853, 0.344, 0.8661]], "relaxed_in": "r²SCAN+U+rVV10 (U = 1 eV on V)", "starting_structure": "a guess, made by putting other elements into another crystal's structure, and relaxing or resizing it with learned potentials"}, "values": {"electron_mass_mₑ": 17, "electron_masses_by_direction_mₑ": {"along b": 8.5, "at 4° from the normal to the bc plane": 20, "at 4° from c": "over 50"}, "electron_mass_within_layers_mₑ": 12, "electron_density_of_states_mass_mₑ": 12, "effective_density_of_conduction_states_at_300_K_per_cm3": 9.8e+20, "distance_to_the_next_conduction_band_of_its_spin_eV": 0.0, "hole_mass_mₑ": 11, "hole_masses_by_direction_mₑ": {"along b": 6.3, "along a": 12, "along c": 32}, "hole_mass_within_layers_mₑ": 8.3, "hole_density_of_states_mass_mₑ": 6.6, "effective_density_of_valence_states_at_300_K_per_cm3": 4.2e+20, "distance_to_the_next_valence_band_of_its_spin_eV": 0.0}, "ground_state": {"method": "r²SCAN+U+rVV10", "program": "dft", "energy_above_hull_meV_per_atom": 1, "magnetic_order": "antiferromagnetic"}, "notes_on_the_results": {"notes": ["Electrons: 8.46 mₑ along b, 20.0 at 4° from the normal to the bc plane and 270 at 4° from c, with a harmonic mean of 17.5. Within the layers the mass runs from 8.46 mₑ along b to 20.1 along a, with a harmonic mean of 11.9. Their density-of-states mass, with all bands and valleys, is 11.5 mₑ. At the edge's own wavevector, the next band of its spin lies 0.02 eV higher. Among the states within 0.1 eV of the edge, that vertical distance falls to zero.", "The gap of these bands, 1.48 eV, is well under HSE06's, 2.88, but HSE06 can overstate the gaps of such compounds, so either may be the nearer.", "The magnetic cell is twice as large as the crystal's primitive cell. That folds the bands, so the next band can be the same one, brought from another wavevector.", "The remaining notes are on the crystal's structure and ground state.", "The crystal's relaxation began in space group P-31c with 16 atoms in the primitive cell, and didn't keep that symmetry."], "on_the_method": {"known_error": "We have no test on magnets or on bands as narrow as its electrons' and holes', whose masses depend strongly on the functional and the U, and whose real carriers often hop as small polarons."}}, "run_times": {"this_property": ["r²SCAN+U+rVV10 single point with band energies, 7 runs (32 atoms, 64 k-points, spin-polarised): from 36 s (bands at 38 k-points) to 4.6 min (bands at 261 k-points) on 16 vCPUs, summing to 19 min.", "BoltzTraP2, band interpolation and Boltzmann transport (32 atoms, 12 bands, 281 irreducible k-points): 7 s on 4 vCPUs (AMD EPYC).", "Together these used 5.0 vCPU-hours."]}}